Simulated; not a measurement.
{"formula": "C9H13CuN4S4", "space_group": "P-1", "property": "Bader charges", "method": {"name": "r²SCAN+rVV10, with Bader's analysis of the density", "program": "our DFT code", "known_error": "In our tests on over 100 crystals, our DFT code's and VASP's mean charges of an element differed by 0.01 e in the median, and by about 0.3 e at most, in perchlorates, where our DFT code's match a calculation with all the electrons."}, "notes": ["Sites are numbered by element in the order of the structure's list, and are given only where an element's atoms differ by 0.05 e or more.", "A Bader charge is not an oxidation state: in a salt it's usually smaller, and in an alloy it also counts how the atoms share the space.", "Our own script averages the atoms' charges, and gives any maximum of the density on a bond between two like atoms of a non-metal or metalloid to those atoms.", "The remaining notes are on the crystal's structure and ground state.", "r²SCAN+rVV10 puts Cu's and Ag's filled d levels too high, so such a compound's gap is typically 0.6 to 1.1 eV too narrow, and can close."], "structure": {"cell": {"a": 7.427, "b": 8.756, "c": 11.324, "alpha": 107.57, "beta": 106.06, "gamma": 90.82}, "sites": [["Cu", "2i", 0.1033, 0.1693, 0.3469], ["C", "2i", 0.0528, 0.1599, 0.7815], ["C", "2i", 0.0602, 0.8012, 0.3244], ["C", "2i", 0.1319, 0.8446, 0.904], ["C", "2i", 0.1749, 0.2923, 0.8946], ["C", "2i", 0.1906, 0.8997, 0.437], ["C", "2i", 0.2876, 0.8285, 0.5391], ["C", "2i", 0.3584, 0.297, 0.6027], ["C", "2i", 0.4002, 0.9662, 0.143], ["C", "2i", 0.4779, 0.6122, 0.7587], ["N", "2i", 0.0563, 0.008, 0.7835], ["N", "2i", 0.1552, 0.9888, 0.8987], ["N", "2i", 0.2338, 0.0569, 0.4572], ["N", "2i", 0.3444, 0.1416, 0.5783], ["H", "2i", 0.0448, 0.6754, 0.3173], ["H", "2i", 0.1362, 0.2996, 0.9823], ["H", "2i", 0.1607, 0.4071, 0.8759], ["H", "2i", 0.2518, 0.6988, 0.505], ["H", "2i", 0.2467, 0.881, 0.6273], ["H", "2i", 0.3224, 0.2684, 0.9126], ["H", "2i", 0.3075, 0.0592, 0.1652], ["H", "2i", 0.3298, 0.6205, 0.754], ["H", "2i", 0.4398, 0.8571, 0.5657], ["H", "2i", 0.4337, 0.3153, 0.1457], ["H", "2i", 0.5119, 0.6531, 0.6849], ["H", "2i", 0.504, 0.0059, 0.1039], ["H", "2i", 0.4717, 0.9359, 0.2299], ["S", "2i", 0.0351, 0.3071, 0.2136], ["S", "2i", 0.213, 0.3909, 0.504], ["S", "2i", 0.2616, 0.783, 0.0318], ["S", "2i", 0.4654, 0.5911, 0.2584]], "relaxed_in": "r²SCAN+rVV10", "starting_structure": "a measured one from the Crystallography Open Database"}, "values": {"mean_charges_e": {"Cu": 0.83, "C": 0.16, "N": -0.81, "H": 0.06, "S": 0.03}, "charges_of_unlike_sites_e": {"C1": 0.54, "C2": 0.02, "C3": 0.38, "C4": -0.01, "C5": 0.52, "C6": -0.02, "C7": 0.35, "C8": -0.16, "C9": -0.15, "H1": 0.07, "H2": 0.06, "H3": 0.04, "H4": 0.05, "H5": 0.05, "H6": 0.05, "H7": 0.07, "H8": 0.08, "H9": 0.05, "H10": 0.07, "H11": 0.06, "H12": 0.07, "H13": 0.1, "S1": -0.16, "S2": -0.11, "S3": 0.18, "S4": 0.18}, "mean_basin_volumes_Å3": {"Cu": 12.6, "C": 9.4, "N": 12.4, "H": 6.1, "S": 26.4}}, "ground_state": {"method": "r²SCAN+rVV10", "program": "our DFT code", "energy_above_hull_meV_per_atom": 241, "magnetic_order": "none"}, "run_times": {"this_property": ["Our DFT code, r²SCAN+rVV10 single point with Bader charges (62 atoms, 72 k-points): 40 s on 16 vCPUs (AMD EPYC)."]}}